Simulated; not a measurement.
{"formula": "SrMgPdSn2", "space_group": "P4/nmm", "property": "relaxed structure and formation energy", "method": {"name": "r²SCAN", "program": "dft", "known_error": "On alloys and other crystals with few anions or none in our tests, it missed measured formation enthalpies by 0.05 eV per atom and volumes by 1.5% on average. Its competing phases and elements may have used any of our builds. Put on one zero, their energies agreed within 0.13 meV per atom in nine of ten, but about one magnetic run in fifty ended in another state."}, "notes": ["A learned potential took the relaxation's first steps, and DFT finished it. No distortion of lower symmetry was looked for, except any that an order of spins or orbitals brings, so the crystal may be unstable against one.", "The values with spin–orbit coupling rest on a further run, with no atom moved. All the others leave it out.", "The hull is built from a list of measured and predicted phases of these elements, in the same method. Most of those were relaxed by a learned potential and then loosely by DFT, which in a few left the potential's cell as it was.", "In our tests the cohesive energies of 22 transition metals missed by 0.4 eV per atom on average, and a compound carries its elements' errors in proportion.", "The states at the Fermi level are averaged over about 0.1 eV.", "A label such as Sn1 counts that element's sites, in the structure's order.", "Our list of phases has no other structure of this formula, so none was compared.", "r²SCAN puts grey tin, the reference for Sn, about 0.1 eV per atom too far below white tin, the metal (against the real difference in Mehl et al., arXiv:2010.07168). So a metal's formation energy can be about 0.1 eV too high for each Sn atom, as our fit to measured intermetallics also finds, with a wide scatter. That changes its energy above the hull only where elemental Sn is a competing phase."], "values": {"formation_energy_eV_per_atom": -0.65, "energy_above_hull_meV_per_atom": 8, "cohesive_energy_eV_per_atom": 3.48, "band_gap_eV": 0.0, "states_at_fermi_level_per_eV_per_atom": 0.39, "unenhanced_sommerfeld_coefficient_mJ_per_K2_per_mol_of_atoms": 0.93, "density_g_per_cm3": 5.96, "volume_Å3_per_atom": 25.38, "magnetic_order": "none", "formation_energy_with_spin_orbit_eV_per_atom": -0.649, "band_gap_with_spin_orbit_eV": 0.0, "states_at_fermi_level_with_spin_orbit_per_eV_per_atom": 0.4, "dimensions_of_bonding": 3, "is_polar": false, "nearest_neighbours_Å": {"Pd–Sn": 2.66, "Mg–Sn": 2.94, "Sr–Sn": 3.54}, "neighbours": {"Sr": "8 Sn (4 at 3.54 and 4 at 3.61 Å), 4 Pd at 3.56 Å and 4 Mg at 3.88 Å", "Mg": "4 Sn at 2.94 Å, 4 Mg at 3.29 Å and 4 Sr at 3.88 Å", "Pd": "5 Sn (1 at 2.66 and 4 at 2.71 Å) and 4 Sr at 3.56 Å", "Sn1": "4 Pd at 2.71 Å, 4 Sn at 3.29 Å and 4 Sr at 3.61 Å [distorted cuboctahedron]", "Sn2": "1 Pd at 2.66 Å, 4 Mg at 2.94 Å and 4 Sr at 3.54 Å"}, "lowest_mixture_of_other_formulas": [{"formula": "Mg2Pd3Sn2", "space_group": "R3m", "share_of_atoms": 0.467, "formation_energy_eV_per_atom": -0.64, "structure_is_from": "OQMD"}, {"formula": "SrSn2", "space_group": "P6_3mc", "share_of_atoms": 0.2, "formation_energy_eV_per_atom": -0.604, "structure_is_by_analogy": true}, {"formula": "SrMgSn", "space_group": "Pnma", "share_of_atoms": 0.2, "formation_energy_eV_per_atom": -0.667, "structure_is_from": "the Materials Project"}, {"formula": "SrSn", "space_group": "Cmcm", "share_of_atoms": 0.133, "formation_energy_eV_per_atom": -0.795, "structure_is_from": "the Materials Project"}], "energy_above_that_mixture_meV_per_atom": 8}, "structure": {"origin_choice": 2, "cell": {"a": 4.652, "c": 11.728}, "sites": [["Sr", "2c", 0.25, 0.25, 0.2649], ["Mg", "2a", 0.75, 0.25, 0], ["Pd", "2c", 0.25, 0.25, 0.6194], ["Sn", "2b", 0.75, 0.25, 0.5], ["Sn", "2c", 0.25, 0.25, 0.8466]], "relaxed_in": "r²SCAN", "before_relaxation": {"source": "a calculated one from the Open Quantum Materials Database", "space_group": "P4/nmm", "origin_choice": 2, "cell": {"a": 4.666, "c": 11.781}, "sites": [["Sr", "2c", 0.25, 0.25, 0.2631], ["Mg", "2a", 0.75, 0.25, 0], ["Pd", "2c", 0.25, 0.25, 0.6214], ["Sn", "2b", 0.75, 0.25, 0.5], ["Sn", "2c", 0.25, 0.25, 0.8469]]}}, "notes_on_the_results": {"notes": ["The formation energy is relative to fcc Sr (ferromagnetic in r²SCAN, unlike the real metal; the moments lower that metal by about 8 meV per Sr atom), hcp Mg, fcc Pd (ferromagnetic in r²SCAN, unlike the real metal; the moments lower that metal by about 10 meV per Pd atom) and grey Sn.", "No lower state came from starting with parallel or opposed spins."]}, "run_times": {"relaxation_and_ground_state": ["The learned potential PET-MAD, first guess at the structure, which DFT may not use (10 atoms): 15 s on 4 vCPUs (AMD EPYC).", "r²SCAN single point, 6 runs (10 atoms): from 10 s (36 k-points, spin-polarised) to 27 s (128 k-points, spin-polarised, light settings) on 4 vCPUs (AMD EPYC), summing to 1.9 min.", "r²SCAN single point, 4 runs (20 atoms, 64 k-points, spin-polarised, light settings): 10 to 20 s each on 16 vCPUs (AMD EPYC), summing to 61 s.", "r²SCAN relaxation (10 atoms, 144 k-points, 5 steps): 26 s on 4 vCPUs (AMD EPYC).", "r²SCAN single point with band energies (10 atoms, 196 k-points, bands at 101 k-points): 9 s on 16 vCPUs (AMD EPYC).", "r²SCAN single point with density of states (10 atoms, 147 k-points, 1,176-point k-mesh for the density of states): 9 s on 16 vCPUs (AMD EPYC).", "r²SCAN+SOC single point with density of states (10 atoms, 147 k-points, 1,176-point k-mesh for the density of states): 32 s on 16 vCPUs (AMD EPYC).", "Together these used 40 vCPU-minutes."]}}